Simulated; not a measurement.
{"formula": "InBrF", "space_group": "C2/m", "property": "relaxed structure and formation energy", "method": {"name": "r²SCAN+rVV10", "program": "dft", "known_error": "On layered crystals in our tests, it missed measured formation enthalpies by 0.08 eV per atom and volumes by 1.9% on average; but in 131 F-rich crystals, r²SCAN+rVV10, mostly without a U, made every volume smaller than the measured one, by 6% on average. Its competing phases and elements may have used any of our builds. Put on one zero, their energies agreed within 0.13 meV per atom in nine of ten, but about one magnetic run in fifty ended in another state."}, "notes": ["A learned potential took the relaxation's first steps, and DFT finished it. No distortion of lower symmetry was looked for, except any that an order of spins or orbitals brings, so the crystal may be unstable against one.", "The hull is built from a list of measured and predicted phases of these elements, in the same method. Most of those were relaxed by a learned potential and then loosely by DFT, which in a few left the potential's cell as it was.", "The formation energy is relative to fcc In, solid Br₂ and F₂ molecules.", "Our list of phases has no other structure of this formula, so none was compared.", "The gap of a halide in r²SCAN+rVV10 is typically 25 to 35% too narrow, by our tests."], "values": {"formation_energy_eV_per_atom": -1.727, "energy_above_hull_meV_per_atom": 9, "cohesive_energy_eV_per_atom": 3.4, "band_gap_eV": 2.7, "gap_is_direct": false, "least_direct_gap_eV": 2.89, "density_g_per_cm3": 4.66, "volume_Å3_per_atom": 25.36, "magnetic_order": "none", "dimensions_of_bonding": 2, "is_polar": false, "nearest_neighbours_Å": {"In–F": 2.12, "In–Br": 2.69}, "neighbours": {"In": "3 F (1 at 2.12 and 2 at 2.40 Å), 2 Br at 2.69 Å and 1 In at 2.74 Å", "Br": "2 In at 2.69 Å (91° apart)", "F": "3 In (1 at 2.12 and 2 at 2.40 Å)"}, "lowest_mixture_of_other_formulas": [{"formula": "In7Br9", "space_group": "Pa-3", "share_of_atoms": 0.444, "formation_energy_eV_per_atom": -0.812, "structure_is_from": "the Materials Project"}, {"formula": "InF3", "space_group": "Pnma", "share_of_atoms": 0.444, "formation_energy_eV_per_atom": -2.841, "structure_is_by_analogy": true}, {"formula": "InBr3", "space_group": "C2/m", "share_of_atoms": 0.111, "formation_energy_eV_per_atom": -1.007, "structure_is_from": "the Materials Project"}], "energy_above_that_mixture_meV_per_atom": 9}, "structure": {"cell": {"a": 10.328, "b": 3.818, "c": 9.088, "beta": 121.88}, "sites": [["In", "4i", 0.156, 0, 0.0921], ["Br", "4i", 0.2173, 0, 0.6633], ["F", "4i", 0.3508, 0, 0.0715]], "relaxed_in": "r²SCAN+rVV10", "before_relaxation": {"source": "a calculated one from the Alexandria database", "space_group": "C2/m", "cell": {"a": 10.467, "b": 3.897, "c": 9.725, "beta": 121.26}, "sites": [["In", "4i", 0.1558, 0, 0.0895], ["Br", "4i", 0.2256, 0, 0.6817], ["F", "4i", 0.3508, 0, 0.0686]]}}, "notes_on_the_results": {"notes": ["Through its 2 Br and 3 F, In shares edges with 4 In.", "The strongest bonds, judged by their lengths, form layers, and the shortest contact between those is Br–Br at 3.86 Å.", "The InF₃ in the mixture lies 9 meV per atom below a measured form, which is in space group R-3c (COD 1535574).", "No moments survive from a start with parallel spins.", "The band gap is indirect, from the zone-boundary point k = (1, 0, −0.5) to the zone-boundary point k = (1, 0, 0). The least direct gap lies at the zone-boundary point k = (1, 0, −0.5). Here k is in the reciprocal axes of the conventional cell."]}, "run_times": {"relaxation_and_ground_state": ["The learned potential PET-MAD, first guess at the structure, which DFT may not use (6 atoms): 16 s on 4 vCPUs (Intel Xeon).", "r²SCAN+rVV10 single point (6 atoms, 72 k-points, spin-polarised): 8 s on 4 vCPUs (AMD EPYC).", "r²SCAN+rVV10 relaxation, 2 runs (6 atoms, 72 k-points): 8 s (2 steps) and 9 s (8 steps) on 4 vCPUs (AMD EPYC).", "r²SCAN+rVV10 relaxation (6 atoms, 240 k-points, 3 steps): 5 s on 16 vCPUs (AMD EPYC).", "r²SCAN+rVV10 single point with band energies, 2 runs (6 atoms, 72 k-points): 5 s (bands at 10 k-points) and 6 s (bands at 112 k-points) on 4 vCPUs (AMD EPYC).", "Together these used 4.8 vCPU-minutes."]}}